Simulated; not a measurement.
{"formula": "InAlP2", "space_group": "P-4m2", "property": "large polarons", "method": {"name": "r²SCAN, by Fröhlich's model and Feynman's solution of it, from the band masses, the Born charges and the vibrations at Γ", "program": "dft", "known_error": "In our tests on six simple semiconductors and halides, the electrons' coupling lay within 20% of the value that follows from measurements in five (listed by Devreese, arXiv:cond-mat/0004497) and was half of it in CuCl (whose measured phonon we took from memory), and holes, edges of d or f bands and compounds of Pb, Bi or Po weren't tested."}, "notes": ["Spin–orbit coupling is left out. Where the edge is made of the p, d or f levels of In, it can change a mass severalfold, and the other values change with the mass.", "Masses are in electron masses, at the polar phonons' energy from each band edge, and α is the Fröhlich coupling. The model leaves out short-range forces, which can trap a carrier whatever its α.", "Here k is in the reciprocal vectors of the cell that is given.", "The remaining notes are on the crystal's structure and ground state.", "The gap in r²SCAN is typically 20 to 30% too narrow, by our tests."], "caution": "The crystal's structure or ground state is in some doubt; see the notes after the results.", "structure": {"cell": {"a": 4.017, "c": 5.693}, "sites": [["In", "1a", 0, 0, 0], ["Al", "1c", 0.5, 0.5, 0.5], ["P", "2g", 0, 0.5, 0.2725]], "relaxed_in": "r²SCAN", "starting_structure": "a calculated one, made by putting other elements into a structure from the Materials Project or the Crystallography Open Database and relaxing it with the learned potential PET-OMat"}, "values": {"electron_frohlich_coupling": 0.318, "electron_polaron_binding_meV": 15, "electron_polaron_mass_m_e": 0.42, "hole_frohlich_coupling": 0.328, "hole_polaron_binding_meV": 16, "hole_polaron_mass_m_e": 0.48, "mean_longitudinal_polar_phonon_meV": 47}, "ground_state": {"method": "r²SCAN", "program": "dft", "energy_above_hull_meV_per_atom": 14, "magnetic_order": "none"}, "notes_on_the_results": {"notes": ["ε∞ is 8.34 and ε₀ is 10.9, and 1/ε∞ − 1/ε₀, as a mean over directions, is 0.0282. The longitudinal polar modes that screen most lie between 33 and 56 meV.", "Electrons, at M: the conductivity mass is 0.40, and α uses ⟨√m⟩² = 0.43, over 2 bands. Summed over the polar modes, α is 0.32, and with a mean phonon of 47 meV the length √(ħ/2mω) is 13.7 Å. The polaron is bound by 15.1 meV, and its mass is 0.42. By direction and band, the masses run from about 0.25 to 1.1 or more, so one mass stands for them only roughly. Another valley at a point near k = (0, 0, 0.12), 0.14 eV further from the gap, is left out.", "Holes, at Γ: the conductivity mass is 0.45, and α uses ⟨√m⟩² = 0.46, over 2 bands. Summed over the polar modes, α is 0.33, and with a mean phonon of 47 meV the length √(ħ/2mω) is 13.3 Å. The polaron is bound by 15.6 meV, and its mass is 0.48. By direction and band, the masses run from about 0.12 to 2.2 or more, so one mass stands for them only roughly.", "The remaining notes are on the crystal's structure and ground state.", "Another structure of this formula, one from Alexandria in space group I-42d, lies 14 meV per atom below the crystal."]}, "run_times": {"this_property": ["r²SCAN DFPT Γ-point phonons, permittivity and Born charges with their ground state (4 atoms, 150 k-points, 700-point k-mesh for the density and further k-points of its own for the field's response): 51 s on 4 vCPUs (Intel Xeon).", "r²SCAN single point with band energies, 5 runs (4 atoms, 96 k-points): from 5 s (bands at 6 k-points) to 6 s (bands at 49 k-points) on 4 vCPUs, summing to 27 s.", "Together these used 5.2 vCPU-minutes."]}}